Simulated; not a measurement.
{"formula": "EuCuIn4", "space_group": "Cmcm", "property": "Bader charges", "method": {"name": "r²SCAN, with Bader's analysis of the density", "program": "our DFT code", "known_error": "In our tests on over 100 crystals, our DFT code's and VASP's mean charges of an element differed by 0.01 e in the median, and by about 0.3 e at most, in perchlorates, where our DFT code's match a calculation with all the electrons."}, "notes": ["Sites are numbered by element in the order of the structure's list, and are given only where an element's atoms differ by 0.05 e or more.", "A Bader charge is not an oxidation state: in a salt it's usually smaller, and in an alloy it also counts how the atoms share the space.", "Our own script averages the atoms' charges, and gives any maximum of the density on a bond between two like atoms of a non-metal or metalloid to those atoms.", "Electrons between the atoms, as in an electride, count as an atom's unless the density has a maximum there.", "The remaining notes are on the crystal's structure and ground state.", "r²SCAN puts Eu's filled 4f levels too high, which narrows the gap of a compound of divalent Eu or closes it, and its volume can be 5% too small.", "r²SCAN can choose the wrong magnetic order in a metal."], "values": {"mean_charges_e": {"Eu": 1.24, "Cu": -0.51, "In": -0.18}, "charges_of_unlike_sites_e": {"In1": -0.3, "In2": -0.17, "In3": -0.13}, "mean_basin_volumes_Å3": {"Eu": 21.5, "Cu": 17.1, "In": 25.5}}, "structure": {"cell": {"a": 4.501, "b": 16.994, "c": 7.363}, "sites": [["Eu", "4c", 0, 0.3807, 0.25], ["Cu", "4c", 0, 0.7268, 0.25], ["In", "4a", 0, 0, 0], ["In", "4c", 0, 0.5721, 0.25], ["In", "8f", 0, 0.186, 0.0488]], "relaxed_in": "r²SCAN", "starting_structure": "a measured one from the Crystallography Open Database"}, "ground_state": {"method": "r²SCAN", "program": "our DFT code", "energy_above_hull_meV_per_atom": 0, "magnetic_order": "antiferromagnetic"}, "run_times": {"this_property": ["Our DFT code, r²SCAN single point with Bader charges (24 atoms, 192 k-points, spin-polarised): 2.8 min on 16 vCPUs (AMD EPYC)."]}}